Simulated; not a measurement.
{"formula": "LaHfNi4Al2", "space_group": "P-6m2", "property": "relaxed structure and formation energy", "method": {"name": "r²SCAN", "program": "dft", "known_error": "On alloys and other crystals with few anions or none in our tests, it missed measured formation enthalpies by 0.05 eV per atom and volumes by 1.5% on average. Its competing phases and elements may have used any of our builds. Put on one zero, their energies agreed within 0.13 meV per atom in nine of ten, but about one magnetic run in fifty ended in another state."}, "notes": ["A learned potential took the relaxation's first steps, and DFT finished it. No distortion of lower symmetry was looked for, except any that an order of spins or orbitals brings, so the crystal may be unstable against one.", "The values with spin–orbit coupling rest on a further run, with no atom moved. All the others leave it out.", "The hull is built from a list of measured and predicted phases of these elements, in the same method. Most of those were relaxed by a learned potential and then loosely by DFT, which in a few left the potential's cell as it was.", "In our tests the cohesive energies of 22 transition metals missed by 0.4 eV per atom on average, and a compound carries its elements' errors in proportion.", "The states at the Fermi level are averaged over about 0.1 eV.", "A label such as Ni1 counts that element's sites, in the structure's order.", "Our list of phases has no other structure of this formula, so none was compared."], "values": {"formation_energy_eV_per_atom": -0.527, "energy_above_hull_meV_per_atom": 49, "cohesive_energy_eV_per_atom": 5.04, "band_gap_eV": 0.0, "states_at_fermi_level_per_eV_per_atom": 0.73, "unenhanced_sommerfeld_coefficient_mJ_per_K2_per_mol_of_atoms": 1.71, "density_g_per_cm3": 7.77, "volume_Å3_per_atom": 16.18, "magnetic_order": "none", "formation_energy_with_spin_orbit_eV_per_atom": -0.53, "band_gap_with_spin_orbit_eV": 0.0, "states_at_fermi_level_with_spin_orbit_per_eV_per_atom": 0.7, "dimensions_of_bonding": 3, "is_polar": false, "nearest_neighbours_Å": {"Ni–Al": 2.45, "Hf–Ni": 2.53, "La–Ni": 3.02}, "neighbours": {"La": "8 Ni (6 at 3.02 and 2 at 3.04 Å) and 6 Al at 3.43 Å", "Hf": "8 Ni (2 at 2.53 and 6 at 2.74 Å) and 6 Al at 3.06 Å", "Ni1": "3 Al at 2.45 Å, 4 Ni (3 at 2.66 and 1 at 2.70 Å), 3 Hf at 2.74 Å and 1 La at 3.04 Å", "Ni2": "3 Al at 2.46 Å, 1 Hf at 2.53 Å, 3 Ni at 2.66 Å and 3 La at 3.02 Å", "Al": "6 Ni (3 at 2.45 and 3 at 2.46 Å), 3 Hf at 3.06 Å and 3 La at 3.43 Å"}, "shortest_distances_of_other_pairs_Å": {"Al–Al": 3.84}, "lowest_mixture_of_other_formulas": [{"formula": "Ni2HfAl", "space_group": "P6_3/mmc", "share_of_atoms": 0.5, "formation_energy_eV_per_atom": -0.653, "structure_is_from": "Alexandria"}, {"formula": "LaNi2Al", "space_group": "R-3m", "share_of_atoms": 0.5, "formation_energy_eV_per_atom": -0.5, "structure_is_from": "Alexandria"}], "energy_above_that_mixture_meV_per_atom": 49}, "structure": {"cell": {"a": 4.126, "c": 8.782}, "sites": [["La", "1a", 0, 0, 0], ["Hf", "1d", "1/3", "2/3", 0.5], ["Ni", "2g", 0, 0, 0.3464], ["Ni", "2h", "1/3", "2/3", 0.2119], ["Al", "2i", "2/3", "1/3", 0.2814]], "relaxed_in": "r²SCAN", "before_relaxation": {"source": "a calculated one from the Open Quantum Materials Database", "space_group": "P-6m2", "cell": {"a": 4.144, "c": 8.659}, "sites": [["La", "1a", 0, 0, 0], ["Hf", "1d", "1/3", "2/3", 0.5], ["Ni", "2g", 0, 0, 0.3457], ["Ni", "2h", "1/3", "2/3", 0.2038], ["Al", "2i", "2/3", "1/3", 0.2804]]}}, "notes_on_the_results": {"notes": ["The formation energy is relative to double hcp La, hcp Hf, ferromagnetic fcc Ni and fcc Al.", "No lower state came from starting with parallel spins."]}, "run_times": {"relaxation_and_ground_state": ["The learned potential PET-OMat, first guess at the structure, which DFT may not use (8 atoms): 11 s on 4 vCPUs (AMD EPYC).", "r²SCAN single point, 5 runs (8 atoms): from 10 s (324 k-points, light settings) to 27 s (324 k-points, spin-polarised, light settings) on 4 vCPUs (AMD EPYC), summing to 96 s.", "r²SCAN relaxation (8 atoms, 405 k-points, 5 steps): 17 s on 4 vCPUs (AMD EPYC).", "r²SCAN single point with band energies (8 atoms, 500 k-points, bands at 158 k-points): 31 s on 4 vCPUs (AMD EPYC).", "r²SCAN single point with density of states (8 atoms, 196 k-points, 1,568-point k-mesh for the density of states): 19 s on 4 vCPUs (AMD EPYC).", "r²SCAN+SOC single point with density of states (8 atoms, 196 k-points, 1,568-point k-mesh for the density of states): 26 s on 16 vCPUs (AMD EPYC).", "Together these used 19 vCPU-minutes."]}}